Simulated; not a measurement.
{"formula": "BeIBr", "space_group": "Ima2", "property": "band gap", "method": {"name": "HSE06, without phonons or spin–orbit coupling, but for the values that name the coupling", "program": "dft"}, "notes": ["HSE06's band edges were sought on its k-mesh, at points where the ground state's bands lie at or near their edges, and where its own levels pointed to a narrower gap. So a place that symmetry doesn't fix is usually taken from those bands, and is only rough.", "The change that spin–orbit coupling makes to the gap is from HSE06 made self-consistent with it.", "Coordinates of k are in the reciprocal axes of the conventional cell."], "structure": {"cell": {"a": 5.705, "b": 11.226, "c": 5.799}, "sites": [["Be", "4a", 0, 0, 0], ["I", "4b", 0.25, 0.1246, 0.2348], ["Br", "4b", 0.25, 0.6028, 0.2932]], "relaxed_in": "r²SCAN+rVV10", "starting_structure": "a calculated one from the Open Quantum Materials Database"}, "values": {"band_gap_eV": 5.51, "gap_type": "indirect", "valence_top_at": "zone-boundary point k = (0, 0.5, 0.5)", "conduction_bottom_at": "near k = (0.2, 1, 0)", "least_direct_gap_eV": 5.61, "least_direct_gap_at": "Γ", "band_gap_with_spin_orbit_eV": 5.29, "least_direct_gap_with_spin_orbit_eV": 5.37}, "ground_state": {"method": "r²SCAN+rVV10", "program": "dft", "energy_above_hull_meV_per_atom": 17, "band_gap_eV": 4.9, "band_gap_with_spin_orbit_eV": 4.72, "magnetic_order": "none"}, "notes_on_the_results": {"on_the_method": {"known_error": "In our tests on ten ionic halides to which it gave 4 to 6 eV, HSE06 was 1.1 to 2.6 eV narrower than the measured band gap."}}, "run_times": {"this_property": ["HSE06 single point with band energies, 2 runs (6 atoms): 8 s (16 k-points, bands at 3 k-points) and 10 s (32 k-points, bands at 4 k-points) on 16 vCPUs (AMD EPYC).", "HSE06+SOC single point with band energies (6 atoms, 16 k-points, bands at 3 k-points): 30 s on 16 vCPUs (AMD EPYC).", "Together these used 13 vCPU-minutes."]}}